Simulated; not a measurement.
{"formula": "CoPSe", "space_group": "Pca2_1", "property": "elastic stiffness", "method": {"name": "r²SCAN, from the stresses under strains of about 1% with the atoms relaxed, at 0 K", "program": "dft", "known_error": "In our tests of r²SCAN on semiconductors and insulators without moments, the bulk modulus was typically 6% from the measured one (167 crystals), and the shear modulus 4%, mostly too high (57)."}, "notes": ["The constants are the independent ones, in Voigt's notation, with x along a and y in the plane of a and b.", "The first three moduli are a polycrystal's, as Hill's means of Reuss's and Voigt's bounds, and they give the sound speeds and the Debye temperature. The hydrostatic bulk modulus is a single crystal's, in the limit of zero pressure. The minimum conductivity is Cahill's estimate of what vibrations alone would carry in the same solid fully disordered, at high temperature, and isn't the crystal's.", "An elastically stable crystal can still have unstable vibrations."], "structure": {"cell": {"a": 5.578, "b": 5.615, "c": 5.566}, "sites": [["Co", "4a", 0.0127, 0.2337, 0], ["P", "4a", 0.12, 0.1228, 0.3755], ["Se", "4a", 0.1176, 0.6371, 0.1126]], "relaxed_in": "r²SCAN", "starting_structure": "a calculated one from the Alexandria database"}, "values": {"bulk_modulus_GPa": 142, "shear_modulus_GPa": 119, "young_modulus_GPa": 280, "poisson_ratio": 0.17, "elastically_stable": true, "elastic_constants_GPa": {"C11": 347, "C12": 43.1, "C13": 42.3, "C22": 327, "C23": 38.8, "C33": 354, "C44": 101, "C55": 104, "C66": 102}, "density_g_per_cm3": 6.43, "hydrostatic_bulk_modulus_GPa": 142, "bulk_modulus_bounds_GPa": [142, 142], "shear_modulus_bounds_GPa": [117, 122], "universal_anisotropy_index": 0.19, "bulk_over_shear_modulus": 1.19, "young_moduli_along_x_y_z_GPa": [338, 318, 345], "linear_compressibilities_along_x_y_z_per_TPa": [2.29, 2.49, 2.28], "longitudinal_sound_speed_km_per_s": 6.84, "transverse_sound_speed_km_per_s": 4.31, "mean_sound_speed_km_per_s": 4.74, "debye_temperature_K": 579, "minimum_lattice_thermal_conductivity_W_per_m_K": 1.4}, "measured": ["Measured on CoPSe (pyrite type, high-pressure modification, Pa-3): density 6.29 g/cm³ (298 K, X-ray density).", "Measured on CoPSe (pyrite-type derivative, Pa-3): density 6.29 g/cm³ (298 K, high-pressure modification, X-ray density)."], "ground_state": {"method": "r²SCAN", "program": "dft", "energy_above_hull_meV_per_atom": 22, "magnetic_order": "none"}, "notes_on_the_results": {"notes": ["The remaining notes are on the crystal's structure and ground state.", "The crystal lies 22 meV per atom above another structure of this formula, one from the Materials Project in space group Pbca.", "At its size, the gap in r²SCAN is typically 20 to 40% too narrow, by our tests, and can be under half the real one."]}, "run_times": {"this_property": ["r²SCAN relaxation in a fixed cell for the elastic constants, 6 runs (12 atoms, 120 k-points, 4 steps): 21 to 27 s each on 16 vCPUs (Intel Xeon), summing to 2.4 min."]}}